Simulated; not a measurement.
{"formula": "Ag2ZnGeTe4", "space_group": "I-4", "property": "surface energy and band edges", "of": {"face": "(1 0 1)", "terminations": ["Te, with Zn at 0.59 Å beneath it as cut", "Ag, with Te at 0.71 Å, Ag at 1.40 Å, Te at 2.21 Å and Ge at 2.80 Å beneath it as cut"]}, "method": {"name": "r²SCAN+rVV10 on a slab", "program": "dft"}, "notes": ["The cut breaks 7.0 Ag–Te (2.75 to 2.78 Å) and 2.3 Zn–Te (2.63 Å) bonds per nm², for the two new faces together.", "The slab's two sides differ, so its energy and stress are their means, and any pair of numbers is in the order of the terminations.", "The slab is bare and stoichiometric. A learned potential (PET-OMat) chose its cut.", "The values leave out spin–orbit coupling.", "The remaining notes are on the crystal's structure and ground state.", "The ground state's two gaps alone don't show whether spin–orbit coupling has inverted the bands.", "r²SCAN+rVV10 puts Cu's and Ag's filled d levels too high, so such a compound's gap is typically 0.6 to 1.1 eV too narrow, and can close.", "With spin–orbit coupling a gap in r²SCAN+rVV10 is usually too narrow, unless the bands are inverted, so it needn't be nearer the real one than the gap without."], "caution": "Some of these results are doubtful; see the notes after them.", "structure": {"cell": {"a": 6.319, "c": 12.005}, "sites": [["Ag", "2a", 0, 0, 0], ["Ag", "2c", 0, 0.5, 0.25], ["Zn", "2b", 0, 0, 0.5], ["Ge", "2d", 0, 0.5, 0.75], ["Te", "8g", 0.2305, 0.2534, 0.6242]], "relaxed_in": "r²SCAN+rVV10", "starting_structure": "a calculated one, made by putting other elements into a structure from the Materials Project or the Crystallography Open Database and relaxing it with the learned potential PET-OMat", "slab": {"atoms": 32, "thickness_A": 22.4, "surface_cell": {"a": 6.32, "b": 7.48, "gamma": 115.0}}}, "values": {"mean_surface_energy_J_per_m2": null, "ionisation_energy_eV": null, "electron_affinity_eV": null}, "ground_state": {"method": "r²SCAN+rVV10", "program": "dft", "energy_above_hull_meV_per_atom": 0, "magnetic_order": "none"}, "notes_on_the_results": {"notes": ["As cut, the slab seems to have an electric field inside, from a polar cut or from charge that passes between its sides, and it wasn't relaxed. Another termination of this face needn't have one. Such a field tilts a slab's levels, and makes its energy depend on its thickness. So its figures are unreliable, and none is given as a value."], "on_the_method": {"known_error": "None applies, since it gives no value."}}, "run_times": {"this_property": ["The learned potential PET-OMat, first guess at the structure, which DFT may not use (8 atoms): 9 s on 4 vCPUs (Intel Xeon).", "The learned potential PET-OMat, screening and relaxations of candidate slabs, 4 runs (at most 128 atoms): from 56 s (1 face) to 5.7 min (14 faces) on 16 vCPUs (AMD EPYC), summing to 10 min.", "r²SCAN+rVV10 single point, 33 runs: from 12 s (16 atoms, 96 k-points) to 4.7 min (64 atoms, 40 k-points, cell with vacuum) on 16 vCPUs (AMD EPYC), summing to 57 min.", "r²SCAN+rVV10 single point, 6 runs: from 18 s (8 atoms, 140 k-points) to 3.0 min (8 atoms, 1,064 k-points) on 4 vCPUs, summing to 9.7 min.", "r²SCAN+rVV10 single point (16 atoms, 539 k-points): 9 s on one H100 GPU.", "r²SCAN+rVV10 relaxation in a fixed cell, 9 runs (cell with vacuum): from 53 s (24 atoms, 9 k-points, 9 steps) to 4.0 min (80 atoms, 6 k-points, 8 steps) on 16 vCPUs (AMD EPYC), summing to 17 min.", "r²SCAN+rVV10 single point with band energies, 3 runs (cell with vacuum): from 2.3 min (40 atoms, 16 k-points, bands at 20 k-points) to 5.2 min (80 atoms, 12 k-points, bands at 14 k-points) on 16 vCPUs (AMD EPYC), summing to 10 min.", "r²SCAN+rVV10 single point with band energies (8 atoms, 75 k-points, bands at 1 k-point): 12 s on 4 vCPUs (AMD EPYC).", "HSE06 single point with band energies (8 atoms, 75 k-points, bands at 1 k-point): 32 s on 16 vCPUs (AMD EPYC).", "HSE06 single point, 3 runs: from 39 s (8 atoms, 75 k-points) to 17 min (24 atoms, 6 k-points, cell with vacuum) on 16 vCPUs (AMD EPYC), summing to 33 min.", "HSE06 single point (48 atoms, 4 k-points, cell with vacuum): 35 min on 32 vCPUs (AMD EPYC).", "Together these used 54 vCPU-hours and 9 s of an H100.", "These runs were for 9 cuts of its faces together."]}}